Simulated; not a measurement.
{"formula": "Ba2AlNbO6", "space_group": "Fm-3m", "property": "point defect", "of": {"defect": "Nb vacancy"}, "method": {"name": "DD-RSH-CAM supercell at one k-point, with the atoms held where r²SCAN left them after a search in PBEsol, and corrected for its size", "program": "VASP 6.6.1, with our DFT code for the band gap and the permittivities, and pydefect 0.10.1 for the correction"}, "notes": ["The remaining notes are on the crystal's structure and ground state.", "In a wide-gap oxide of Ti, V, Nb, Ta, Mo or W, the gap in r²SCAN is typically 0 to 15% below the measured edge of absorption, by our tests."], "caution": "Some of these results are doubtful; see the notes after them.", "values": {"stable_charges": null, "transition_levels": null}, "structure": {"cell": {"a": 7.976}, "sites": [["Ba", "8c", 0.25, 0.25, 0.25], ["Al", "4a", 0, 0, 0], ["Nb", "4b", 0.5, 0.5, 0.5], ["O", "24e", 0.2476, 0, 0]], "relaxed_in": "r²SCAN", "starting_structure": "a calculated one from the Alexandria database"}, "ground_state": {"method": "r²SCAN", "program": "our DFT code", "energy_above_hull_meV_per_atom": 10, "magnetic_order": "none"}, "notes_on_the_results": {"notes": ["Charges from +3 to −5 were calculated, in a supercell of 60 atoms whose images lie 9.8 Å apart. There, at one mean-value k-point, away from Γ, VASP relaxed 68 defect structures with PBEsol, and then, with r²SCAN, the best at each charge that the defect held. A relaxation stops, often at its first step in the second functional, once it is predicted to gain under 4 meV more in the first or 8 meV in the second, and that gain is counted. One that runs out of steps may have up to 50 meV left. The size correction (after Kumagai and Oba) uses a static permittivity of 28.", "VASP then ran DD-RSH-CAM on ten of the defect's structures and on the perfect cell, with the atoms held. Those are the states that were stable in r²SCAN or might become so, and the hybrid hasn't tested any other charge. The valence-band top is the perfect cell's highest level, moved by r²SCAN's step from its k-point to the true top, and the gap of 5.6 eV is DD-RSH-CAM's by our DFT code. DD-RSH-CAM's share of exact exchange falls from 100% at short range to 22% at long range, which is the inverse of the crystal's electronic permittivity, and is half way between at 0.3 Å. Where a band edge is made of d levels whose shell isn't full, DD-RSH-CAM's gap can be far too wide: by 1 to 3 eV in the monoxides from MnO to NiO (Liu et al., 2020, J. Phys.: Condens. Matter 32, 015502). In our tests it is 0.7 eV too wide in TiO₂, whose shell is empty, and in LiCoO₂, whose cobalt has no moment, it is 6.5 eV where HSE06 gives 4.2.", "Its levels in DD-RSH-CAM aren't settled, since not every run finished soundly.", "Counting from the valence-band top, the study from r²SCAN's energies, in HSE06's gap of 4.5 eV, has (+3/+2) at 1.09 eV; (+2/0) at 1.11 eV; (0/−1) at 1.69 eV; (−1/−4) at 1.71 eV; (−4/−5) at 1.95 eV. That puts (+3/+2) 3.40 eV, (+2/0) 3.38 eV, (0/−1) 2.79 eV, (−1/−4) 2.78 eV and (−4/−5) 2.53 eV below HSE06's conduction-band bottom. Not all of that study's levels are settled.", "These further numbers aren't settled. By DD-RSH-CAM's own states, at +3, +2, 0, −1, −2, −3, −4 and −5, (+3/+2) lies 1.27 eV above the valence-band top, (+2/0) lies 1.84 eV above the valence-band top, (0/−2) lies 2.33 eV above the valence-band top, (−2/−4) lies 2.46 eV above the valence-band top and (−4/−5) lies 2.71 eV above the valence-band top."], "on_the_method": {"known_error": "This sort of defect wasn't checked systematically, but donors' levels deeper than 0.1 eV were 0.4 eV from measured ones on average, and anion vacancies' 0.2 eV."}}, "run_times": {"this_property": ["Our DFT code, r²SCAN DFPT permittivity and Born charges with their ground state (10 atoms, 4×4×4 k-mesh, further k-points of its own for the field's response): 14 s on 4 vCPUs (AMD EPYC).", "Our DFT code, RPA@r²SCAN dielectric matrix at one q-point with its ground state (10 atoms, 4 k-points, 1,139 empty bands, 150 eV screening cutoff): 5 s on 16 vCPUs (AMD EPYC).", "Our DFT code, DD-RSH-CAM single point (10 atoms, 4×4×4 k-mesh): 16 s on 16 vCPUs (Intel Xeon).", "Our DFT code, r²SCAN single point (10 atoms, 4×4×4 k-mesh): 4 s on 4 vCPUs (AMD EPYC).", "Our DFT code, HSE06 single point (10 atoms, 4×4×4 k-mesh): 10 s on 16 vCPUs (AMD EPYC).", "Our DFT code, r²SCAN single point with band energies (10 atoms, 5×5×5 k-mesh, bands at 4 k-points): 6 s on 4 vCPUs (AMD EPYC).", "Our DFT code, r²SCAN DFPT Γ-point phonons, permittivity and Born charges with their ground state (10 atoms, 4×4×4 k-mesh, further k-points of its own for the field's response): 22 s on 4 vCPUs (AMD EPYC).", "pydefect, finite-size charge corrections, 88 runs: 1 to 3 s each on 4 vCPUs, summing to 3.0 min.", "Its runs, timed or not, include those on the perfect crystal, and the semilocal search for the defect's structures."]}}